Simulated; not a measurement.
{"guest": "Ta", "face": "PtSi(011)", "about": "Ta in place of Pt, from the face inwards. That bears on whether it gathers at the face of a growing film of PtSi, or is buried in it. The face was cut from the crystal with a = 5.66, b = 3.63, c = 5.97 Å, with Si outermost.", "method": "Plane-wave PAW DFT in VASP 6.6.1, with its usual datasets at 450 eV. rev-vdW-DF2 made the structures, from the proposals of the learned potential PET-MAD. RPBE, BEEF-vdW and r²SCAN+rVV10 are single points on those, with all lengths scaled to each one's own lattice. The face is an ideal one, in a small cell with no other defect, and energies are electronic unless they say otherwise. The slab is Pt32Si32, 11.3 Å thick with its lowest 20 atoms held, in a cell of 0.79 nm² by 24.9 Å. Its k-mesh is 3×3 for structures and 4×4 shifted for energies, which are extrapolated from a Gaussian smearing of 0.2 eV, and have a dipole correction. The slab's runs have no spin, and each state was tested for a magnet from one start in rev-vdW-DF2. As the clean slab relaxed, an atom moved by 0.34 Å from the ideal cut. Against rev-vdW-DF2's, lengths are +0.7% in RPBE, +0.5% in BEEF-vdW, -0.5% in r²SCAN+rVV10. The guest is counted from solid Ta, and the atom that it replaces from solid Pt, which needn't be in equilibrium with this compound.", "search": "One Pt atom was replaced in each of 2 of its planes. At each site, PET-MAD relaxed 32 starts up to 1.5 Å off the site, and DFT the lowest one or two that stayed within 2.4 Å of it and left the other atoms on theirs. Any structure in which whole planes of the film had slid was set aside, even if lower, since these values are for the unfaulted film. The guest may be lower between the atoms, on top of the face, or where a neighbour has filled the site, none of which is sought here, and nor is any barrier.", "known_errors": ["Our check against measurements, mostly quoted ones, had only lone atoms in pure metals, with no halogen and only two on a lattice site. It added the interstitials' zero-point energies. For the deepest H's energy against the enthalpy of solution in the bulk, in 14 cases (H), rev-vdW-DF2 was off by a mean 0.11 eV (24% of their mean size), and by 21% in the changes between them, which met our mark. The first figure is 42% in RPBE, 52% in BEEF-vdW and 23% in r²SCAN+rVV10. For the face's state against the deepest, beside the enthalpy of segregation, in 15 cases (C, S, Si and H), rev-vdW-DF2 was off by a mean 0.29 eV (23% of their mean size), and by 56% in the changes between them, which missed our mark. The first figure is 25% in RPBE, 25% in BEEF-vdW and 30% in r²SCAN+rVV10. Those on a lattice site were off by 0.70 eV (50%) and 0.75 eV (79%), against measurements that we had marked beforehand as weak.", "In random samples, the differences between a case's states and tops moved by a mean 0.01 eV (1% of their mean size) and at most 0.10 eV, in 174 cases, with two more k-points each way in rev-vdW-DF2. Lone atoms' formation energies then moved by a mean 0.01 eV (1% of their mean size) and at most 0.14 eV, in 171 cases. The Bader charges' grid wasn't tested.", "Our DFT code, a second code with its own datasets, differed on the energies between states and tops by a mean 0.02 eV (1% of their mean size) and at most 0.14 eV, in 122 cases, and in r²SCAN+rVV10 by a mean 0.02 eV (1% of their mean size) and at most 0.15 eV, in 122 cases. It didn't repeat the formation energies.", "On lattice sites, a larger slab moved those differences in rev-vdW-DF2 by a mean 0.11 eV (13% of their mean size) and at most 0.53 eV, in 18 cases, and the formation energies by a mean 0.09 eV (5% of their mean size) and at most 0.59 eV, in 20 cases.", "Between the atoms, a larger slab moved those differences in rev-vdW-DF2 by a mean 0.08 eV (4% of their mean size) and at most 0.37 eV, in 9 cases, and the formation energies by a mean 0.05 eV (4% of their mean size) and at most 0.20 eV, in 9 cases.", "With three times the starts, on the same potential, 1 of 119 states and 1 of 15 tops were new or over 0.05 eV lower."], "sites": [{"site_under_the_outermost_atoms_Å": 1.0, "the_guest_lies": "in the site", "formation_energy_eV": {"rev-vdW-DF2": 1.59, "RPBE": 1.65, "BEEF-vdW": 1.61, "r²SCAN+rVV10": 1.6, "range": "0.06 eV, 4% of their mean size", "signs": "agree"}, "energy_over_that_at_4.0_Å_eV": {"rev-vdW-DF2": 0.48, "RPBE": 0.51, "BEEF-vdW": 0.54, "r²SCAN+rVV10": 0.42, "range": "0.12 eV, 25% of their mean size", "signs": "agree"}, "in_rev-vdW-DF2": {"move_off_the_site_Å": 0.39, "height_over_the_clean_face's_outermost_atoms_Å": -0.59, "nearest_neighbours_Å": {"Si": [2.5, 2.54, 2.56, 2.57, 2.66], "Pt": [2.84, 2.92, 2.96]}, "bader_charge_e": 0.96, "largest_move_of_a_film_atom_Å": 0.19, "it_and_its_neighbours_Å": "Ta 0.00 0.00 -0.59; Si 1.02 -2.21 -0.02; Si -2.40 -0.59 0.00; Si -0.37 -1.08 -2.88; Si 2.14 -0.71 -1.83; Si -0.02 2.27 -1.99; Pt 2.21 1.68 -1.19; Pt -2.29 1.69 -1.26; Pt -1.31 -2.60 -1.09"}}, {"site_under_the_outermost_atoms_Å": 4.0, "the_guest_lies": "in the site", "formation_energy_eV": {"rev-vdW-DF2": 1.12, "RPBE": 1.15, "BEEF-vdW": 1.07, "r²SCAN+rVV10": 1.18, "range": "0.11 eV, 10% of their mean size", "signs": "agree"}, "in_rev-vdW-DF2": {"move_off_the_site_Å": 0.31, "height_over_the_clean_face's_outermost_atoms_Å": -3.72, "nearest_neighbours_Å": {"Si": [2.49, 2.54, 2.57, 2.6, 2.62, 2.65], "Pt": [2.86, 2.91, 2.94, 3.04]}, "bader_charge_e": 0.99, "largest_move_of_a_film_atom_Å": 0.2, "it_and_its_neighbours_Å": "Ta 0.00 0.00 -3.72; Si 0.10 2.41 -3.07; Si 2.43 -0.47 -3.14; Si 1.07 -1.94 -5.03; Si 1.03 0.59 -6.04; Si -2.18 -0.47 -5.11; Si -0.82 -1.63 -1.80; Pt -1.24 -2.54 -4.16; Pt -2.19 1.87 -4.17; Pt -0.77 0.74 -0.98; Pt 2.34 1.89 -4.15"}}], "run_times": ["rev-vdW-DF2 single points on a crystal at several volumes in VASP, 3 runs (1 to 8 atoms): 353 to 790 s each on 16 vCPUs (AMD EPYC, Intel Xeon).", "RPBE single points on a crystal at several volumes in VASP, 3 runs (1 to 8 atoms): 21 to 208 s each on 16 vCPUs (AMD EPYC).", "BEEF-vdW single points on a crystal at several volumes in VASP, 3 runs (1 to 8 atoms): 386 to 862 s each on 16 vCPUs (AMD EPYC).", "r²SCAN+rVV10 single points on a crystal at several volumes in VASP, 3 runs (1 to 8 atoms): 97 to 845 s each on 16 vCPUs (AMD EPYC).", "a search with the learned potential PET-MAD, 3 runs (64 atoms): 40 to 73 s each on 16 vCPUs (AMD EPYC).", "rev-vdW-DF2 relaxation of a slab in VASP, with the learned potential PET-MAD choosing the steps, 4 runs (64 atoms): 741 to 1,178 s each on 16 vCPUs (AMD EPYC).", "rev-vdW-DF2 single point on a slab in VASP, with Bader's charges by critic2, 3 runs (64 atoms): 338 to 569 s each on 16 vCPUs (AMD EPYC).", "RPBE, BEEF-vdW and r²SCAN+rVV10 single points on a slab in VASP, 3 runs (64 atoms): 1,931 to 2,821 s each on 16 vCPUs (AMD EPYC, Intel Xeon).", "rev-vdW-DF2 test for spin in VASP, 3 runs (64 atoms): 1,245 to 8,857 s each on 16 vCPUs (AMD EPYC, Intel Xeon)."]}